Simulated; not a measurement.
{"step": "SiH3CH3* → CH3* + SiH3*", "covered_by": "CH2CHCH2*, 7 in the cell, or 6.3 a nm²", "face": "CoSi₂(111)", "about": "Part of a network of reactions for the thermal atomic layer deposition of CoSi2 on itself. The slab was cut from the crystal at rev-vdW-DF2's lattice (a = 5.349 Å), and is 10.7 Å thick, with its lowest 50% of atoms held and Si outermost. In rev-vdW-DF2 it had the lowest surface energy of 18 endings of 9 low-index faces that aren't polar, each in its smallest cell, at chemical potentials midway between those of the film's equilibria with its two neighbouring solids. In rev-vdW-DF2's tests of this slab with Cl, CO and an adatom, a finer k-mesh than the energies' moved an energy of adsorption by up to 0.02 eV (1.6%), a wider cell (where the site was the same) by 0.01 eV (1.2%), and more held layers by 0.09 eV (7.5%), where the percentages are of those energies' mean size.", "method": "Plane-wave PAW DFT in our DFT code. rev-vdW-DF2 made the structures and vibrations, from starts that learned potentials proposed, and r²SCAN+rVV10, optB88-vdW and RPBE are single points on those structures. optB88-vdW is close kin to rev-vdW-DF2, so their agreement shows little. RPBE has no dispersion, so it binds large fragments too weakly, to the slab and to each other. A star marks what is adsorbed. Energies are electronic, with no zero-point energy unless they say so. PET-MAD ran with D3 dispersion. The slab is Co36Si72, with its lowest 54 atoms held, in a cell of 1.12 nm² by 32.5 Å, with a dipole correction. Its k-mesh is 2×2 shifted for structures and 3×3 shifted for energies, which are extrapolated from a Gaussian smearing of 0.2 eV. Each energy had a search for lower electronic states. rev-vdW-DF2's also tested for a magnet, and the other methods have spin only where it found one. In a bond or a structure the slab's atoms are marked (s) and the layer's (l), and z is from the slab's highest atom under the layer alone. Atoms count as bonded within 1.22 times the sum of their covalent radii plus 0.1 Å, and hollows of different stacking aren't told apart. Wavenumbers are with the slab held still, so by the reduced mass the stretch of a bond to one of its atoms is too low, by up to about half where that atom is much the lighter. The layer is held still too, so the stretch of a heavy atom's bond to one of its light atoms can be several times too low. The layer's copies are spectators, and whatever the equation names is added to them. Every structure has that same count, which stay whole on the slab but are arranged anew, and its energy is taken against the layer alone, as its own search arranged it, which needn't be the lowest way. What is added can squeeze the spectators into the rest of a small cell, which can cost more than on a wide face at this coverage. Only a metal atom that is added, bare or in a complex, may bond to spectators, and not if one of its ligands is their like. Any other bond to one counts as another species, and so as another step. Whether such a layer would form, or last at a process's temperature, isn't tested here. Each reactant and product is at its lowest found, in a cell of its own with the whole layer. But SiH3CH3* was sought by landing the free molecule, so a lower form may lie behind a barrier. A path may pass through such a form, and the values still count from the given one.", "the_layer_alone_in_rev-vdW-DF2": {"copies_by_their_bonds": {"C to 1 Si": 5, "C to 1 Co; C to 1 Si (×2)": 2}, "it_rebuilds_the_face": "It moves atoms of the slab by up to about 0.9 Å."}, "search": "The learned potential PET-MAD began 36 scans and 80 guesses with the bonds half made, tried tops in 128 further arrangements of the spectators, and refined the lowest. DFT tried 2 of its lowest paths, and a lower one may exist. Moves between sites, of the spectators too, are taken to be faster than the step.", "known_errors": ["Against 15 barriers of small molecules on Ru, Rh, Ir and NiAl, derived from measurements (three are those of functionals that match molecular beams, one of them RPBE), the mean absolute error was 0.41 eV (46% of the mean size) in rev-vdW-DF2, 0.50 (55%) in r²SCAN+rVV10, 0.35 (39%) in optB88-vdW and 0.16 (18%) in RPBE. On average rev-vdW-DF2 put the 7 from the gas 0.56 eV (77%) too low, the 5 splittings on the surface 0.29 eV (31%) too low and the 3 recombinations 0.28 eV (22%) too high. In rev-vdW-DF2, 29 differences between them of over 0.2 eV (0.87 on average) were 58% off, and 86% had the right sign. So rev-vdW-DF2 missed our pass mark (0.2 eV and 25%, with differences under 50% off and 85% right in sign). RPBE met it. Trends between faces are barely tested. No measured case had a halogen, a precursor or a large ligand, or was on Mo or a silicide.", "That check is of clean faces. Among spectators only two values were checked, water's binding among O on Ru and CO's barrier to burning among O on Rh (with 0.44 of a layer, against the measured 0.5), and the mean absolute error was 0.18 eV (20% of the mean size) in rev-vdW-DF2, 0.33 (37%) in r²SCAN+rVV10, 0.18 (21%) in optB88-vdW and 0.27 (30%) in RPBE. These are too few for a pass.", "A lower arrangement may exist. A fragment that is no step's reactant has seldom had such a start.", "Of 161 random states and tops on covered faces, a search twice as long from another seed found one lower by over 0.1 eV for 29 (18%), by 1.12 eV at most, and only a higher one for 25. It found one for 1 of the 2 that had none.", "In 14 random cases with no spin in the narrower cells, VASP's r²SCAN+rVV10 gave the saddles' heights over their two ends within 0.008 eV of this program's on average (1.0% of their mean size), and 0.04 eV at worst."], "outcome": "The top is a saddle that was converged on DFT's forces, with a negative curvature along its mode. DFT relaxations from its two sides gave the structures before and after it. Those could stop at 0.05 eV/Å, so either may be a shelf and no true minimum.", "top_above_the_reactants_eV": {"covered": {"r²SCAN+rVV10": 3.45, "RPBE": 4.06}, "clean": {"rev-vdW-DF2": 1.71, "r²SCAN+rVV10": 1.65, "optB88-vdW": 1.8, "RPBE": 1.96}}, "top_above_the_free_molecule_eV": {"covered": {"r²SCAN+rVV10": 3.11, "optB88-vdW": 2.85, "RPBE": 4.2, "signs": "agree"}, "clean": {"rev-vdW-DF2": 1.43, "r²SCAN+rVV10": 1.37, "optB88-vdW": 1.46, "RPBE": 2.1}}, "top_above_the_products_eV": {"covered": {"r²SCAN+rVV10": 2.44, "optB88-vdW": 2.55, "RPBE": 2.74}, "clean": {"rev-vdW-DF2": 2.44, "r²SCAN+rVV10": 2.64, "optB88-vdW": 2.41, "RPBE": 2.41}}, "reaction_energy_eV": {"covered": {"rev-vdW-DF2": 0.97, "r²SCAN+rVV10": 1.02, "optB88-vdW": 0.77, "RPBE": 1.31, "range": "0.54 eV, 53% of their mean size (0.25 eV without RPBE)", "signs": "agree"}, "clean": {"rev-vdW-DF2": -0.74, "r²SCAN+rVV10": -0.99, "optB88-vdW": -0.61, "RPBE": -0.44}}, "rates": {"about": "By transition-state theory, at kT/h over the highest in free energy of the top and the two sides, with no tunnelling, diffusion or count of equivalent paths. Where two fragments meet, a constant is per site, and is to be multiplied by both coverages. The adsorbate's atoms vibrate harmonically on a rigid slab, with imaginary modes and those under 50 cm⁻¹ raised to that, which understates the entropy of what is loosely bound. They leave out the layer's own vibrations and the entropy of its arrangements.", "°C": [200, 300, 400], "forward": {"rev-vdW-DF2_zero_point_change_to_the_top_eV": -0.05, "rev-vdW-DF2_prefactor_over_the_top_at_300_°C_per_s": "2.1e+11", "log10_rate_constant_per_s": {"rev-vdW-DF2": [-23.5, -17.4, -13.1], "r²SCAN+rVV10": [-25.0, -18.6, -14.1], "optB88-vdW": [-23.5, -17.4, -13.1], "RPBE": [-31.4, -23.9, -18.7], "range": [7.9, 6.5, 5.6], "range_without_RPBE": [1.5, 1.2, 1.0]}}, "backward": {"rev-vdW-DF2_zero_point_change_to_the_top_eV": -0.11, "rev-vdW-DF2_prefactor_over_the_top_at_300_°C_per_s": "1.6e+14", "log10_rate_constant_per_s": {"rev-vdW-DF2": [-9.7, -5.4, -2.4], "r²SCAN+rVV10": [-10.8, -6.3, -3.2], "optB88-vdW": [-11.9, -7.3, -4.0], "RPBE": [-14.0, -9.0, -5.5], "range": [4.3, 3.6, 3.1], "range_without_RPBE": [2.2, 1.9, 1.6]}}, "from_the_gas": {"about": "Of an ideal gas that is trapped at every collision, and then either leaves or takes this step, on 15 sites a nm². It assumes a free way to where the path begins, which may be a ready hole in the layer, so the real chance may be orders of magnitude lower.", "collisions_per_site_and_s_at_10_Pa": [12000.0, 11000.0, 10000.0], "log10_chance_per_collision_if_the_way_in_is_free": {"rev-vdW-DF2": [-35.2, -29.5, -25.5], "r²SCAN+rVV10": [-36.7, -30.8, -26.6], "optB88-vdW": [-33.9, -28.5, -24.6], "RPBE": [-48.3, -40.3, -34.7], "range": [14.4, 11.8, 10.1], "range_without_RPBE": [2.8, 2.3, 2.0]}}}, "in_rev-vdW-DF2": {"apart": {"SiH3CH3*": "it lies clear of the slab", "CH3*": "C to 1 Si", "SiH3*": "Si to 1 Si"}, "along_the_path": {"before": {"eV_against_the_top_on_the_structures_mesh": -2.28, "parting_C1–Si5_Å": 1.88, "bonded": "it lies clear of the slab"}, "top": {"eV_against_the_top_on_the_structures_mesh": 0.0, "parting_C1–Si5_Å": 2.71, "bonded": "C to 1 Si"}, "after": {"eV_against_the_top_on_the_structures_mesh": -0.15, "parting_C1–Si5_Å": 3.7, "bonded": "C to 1 Si"}}, "at_the_top": {"bonds_to_the_slab_Å": {"C1–Si(s)": [2.06]}, "own_bonds_Å": {"C1–H2": 1.09, "C1–H3": 1.09, "C1–H4": 1.09, "Si5–H6": 1.49, "Si5–H7": 1.49, "Si5–H8": 1.49}, "bader_charge_e": -0.32, "bader_charges_e": {"C1": -0.57, "H2": 0.03, "H3": 0.04, "H4": 0.04, "Si5": 2.08, "H6": -0.64, "H7": -0.64, "H8": -0.65}, "work_function_eV": {"the_layer_alone": 4.17, "with_it": 4.09}, "moment_of_the_cell_μB": 0.52, "wavenumbers_cm-1": "249i 62 90 177 215 230 252 294 331 344 685 793 843 893 903 927 1357 1378 2122 2171 2183 2995 3122 3158", "to_the_nearest_spectators_Å": ["H2–H(l) 1.86", "H3–H(l) 2.11", "Si5–H(l) 2.70"], "structure_Å": "C1 0.00 0.00 2.05; H2 -0.88 0.33 2.62; H3 0.22 -1.06 2.17; H4 0.87 0.65 2.13; Si5 0.49 -0.02 4.72; H6 1.36 1.08 5.22; H7 1.07 -1.36 5.03; H8 -0.88 0.15 5.31; Si(s) -0.44 0.24 0.05; H(l) -2.44 -0.36 1.88; H(l) 0.27 -3.17 2.17; H(l) 0.76 2.22 3.24"}}, "notes": ["The top's structure and vibrations were found without spin. Its single point has spin, which lowers it by 0.02 eV in rev-vdW-DF2.", "In RPBE the reactant lies above the free molecule at this structure, so barriers and rates from that state mean little there."], "doubts": ["Some of these results are doubtful; see the notes after them."], "notes_on_the_results": {"doubts": ["SiH3CH3*, with the layer, moves an atom of the slab by about 0.93 Å, so it doesn't simply lie on the face as that was cut.", "CH3*, with the layer, moves an atom of the slab by about 0.95 Å, so it doesn't simply lie on the face as that was cut.", "SiH3*, with the layer, moves an atom of the slab by about 0.93 Å, so it doesn't simply lie on the face as that was cut.", "The top has a force of 0.40 eV/Å in the run that gave its energy.", "The top, with the layer, moves an atom of the slab by about 0.87 Å, so it doesn't simply lie on the face as that was cut.", "Past the top one product has yet to bond to the surface. DFT didn't follow the rest of the way, so the barrier may be too low."]}, "run_times": ["a search for a fragment's layers with the learned potential PET-MAD (196 atoms): 9,457 s on 16 vCPUs (AMD EPYC).", "anneals by molecular dynamics, and relaxations with a learned potential, and not DFT (164 atoms): 122 s on one shared H100.", "relaxations with a learned potential, and not DFT (164 atoms): 2 s on one shared H100.", "rev-vdW-DF2 relaxation of a slab in our DFT code, 5 runs (164 atoms): 166 to 399 s each on 16 vCPUs (AMD EPYC).", "rev-vdW-DF2 single point on a slab in our DFT code, with a search for lower electronic states, 4 runs (164 to 172 atoms): 71 to 897 s each on 16 vCPUs (AMD EPYC, Intel Xeon).", "a search for a fragment's poses with the learned potential PET-MAD (116 atoms): 363 s on 16 vCPUs (AMD EPYC).", "a search for a step's saddles with the learned potential PET-MAD, 2 runs (116 to 172 atoms): 3,020 to 10,809 s each on 16 vCPUs (AMD EPYC, Intel Xeon).", "a search for a fragment's poses among spectators with the learned potential PET-MAD (172 atoms): 2,251 s on 16 vCPUs (AMD EPYC).", "rev-vdW-DF2 search for a saddle and its ends in our DFT code, with the learned potential PET-MAD choosing the steps, 2 runs (172 atoms): 1,359 to 3,164 s each on 16 vCPUs (AMD EPYC, Intel Xeon).", "r²SCAN+rVV10 single point on a slab in our DFT code, with a search for lower electronic states (164 atoms): 331 s on 16 vCPUs (AMD EPYC).", "optB88-vdW single point on a slab in our DFT code, with a search for lower electronic states (164 atoms): 139 s on 16 vCPUs (AMD EPYC).", "RPBE single point on a slab in our DFT code, with a search for lower electronic states (164 atoms): 313 s on 16 vCPUs (Intel Xeon).", "rev-vdW-DF2 relaxation of a held top in our DFT code, with the learned potential PET-MAD choosing the steps (172 atoms): 127 s on 16 vCPUs (AMD EPYC).", "r²SCAN+rVV10 single point on a slab in our DFT code, with a search for lower electronic states (172 atoms): 322 s on 32 vCPUs (AMD EPYC).", "optB88-vdW single point on a slab in our DFT code, with a search for lower electronic states (172 atoms): 250 s on 32 vCPUs (Intel Xeon).", "RPBE single point on a slab in our DFT code, with a search for lower electronic states (172 atoms): 286 s on 32 vCPUs (AMD EPYC).", "rev-vdW-DF2 force constants of an adsorbate by finite differences in our DFT code, 2 runs (172 atoms): 425 to 717 s each on 16 vCPUs (Intel Xeon)."]}